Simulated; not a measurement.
{"formula": "LaAu2In4", "space_group": "Pnma", "property": "relaxed structure and formation energy", "method": {"name": "r²SCAN", "program": "our DFT code", "known_error": "On alloys and other crystals with few anions or none in our tests, it missed measured formation enthalpies by 0.05 eV per atom and volumes by 1.5% on average. Its competing phases and elements may have used one too. Put on one zero, their energies agreed within 0.13 meV per atom in nine of ten, but about one magnetic run in fifty ended in another state."}, "notes": ["A learned potential took the relaxation's first steps, and DFT finished it. No distortion of lower symmetry was looked for, except any that an order of spins or orbitals brings, so the crystal may be unstable against one.", "The values with spin–orbit coupling rest on a further run, with no atom moved. All the others leave it out. In our tests on six compounds, our DFT code and VASP differed by 0.01 eV per atom on average in the coupling's effect on the formation energy.", "The hull is built from a list of measured and predicted phases of these elements, in the same method. Most of those were relaxed by a learned potential and then loosely by DFT, which in a few left the potential's cell as it was.", "In our tests the cohesive energies of 22 transition metals missed by 0.4 eV per atom on average, and a compound carries its elements' errors in proportion.", "The states at the Fermi level are averaged over about 0.1 eV.", "A label such as Au1 counts that element's sites, in the structure's order.", "The formation energy is relative to double hcp La, fcc Au and tetragonal In.", "Our list of phases has no other structure of this formula, so none was compared."], "values": {"formation_energy_eV_per_atom": -0.563, "energy_above_hull_meV_per_atom": 0, "cohesive_energy_eV_per_atom": 3.47, "band_gap_eV": 0.0, "states_at_fermi_level_per_eV_per_atom": 0.3, "unenhanced_sommerfeld_coefficient_mJ_per_K2_per_mol_of_atoms": 0.71, "density_g_per_cm3": 10.03, "volume_Å3_per_atom": 23.46, "magnetic_order": "none", "formation_energy_with_spin_orbit_eV_per_atom": -0.58, "band_gap_with_spin_orbit_eV": 0.0, "states_at_fermi_level_with_spin_orbit_per_eV_per_atom": 0.31, "dimensions_of_bonding": 3, "is_polar": false, "nearest_neighbours_Å": {"Au–In": 2.81, "La–In": 3.32}, "neighbours": {"La": "10 In at 3.32 to 3.71 Å and 4 Au (2 at 3.48 and 2 at 3.55 Å)", "Au1 and Au2": "7 In at 2.81 to 3.00 Å and 2 La at 3.48 to 3.55 Å", "In1": "4 Au (1 at 2.81, 1 at 2.83 and 2 at 3.00 Å), 9 In at 3.15 to 3.80 Å and 1 La at 3.71 Å", "In2 and In4": "3 Au at 2.81 to 2.89 Å, 4 In at 3.02 to 3.45 Å and 3 La at 3.32 to 3.52 Å", "In3": "4 Au (1 at 2.81, 1 at 2.87 and 2 at 2.89 Å), 5 In (1 at 3.05, 2 at 3.40 and 2 at 3.43 Å) and 3 La (2 at 3.36 and 1 at 3.57 Å)"}, "lowest_mixture_of_other_formulas": [{"formula": "La2Au3In5", "space_group": "Cmc2_1", "share_of_atoms": 0.476, "formation_energy_eV_per_atom": -0.676, "structure_is_from": "Alexandria"}, {"formula": "AuIn2", "space_group": "Fm-3m", "share_of_atoms": 0.286, "formation_energy_eV_per_atom": -0.312, "structure_is_from": "the Materials Project"}, {"formula": "LaAuIn3", "space_group": "I4mm", "share_of_atoms": 0.238, "formation_energy_eV_per_atom": -0.619, "structure_is_by_analogy": true}], "energy_above_that_mixture_meV_per_atom": -5}, "measured": ["Measured at an unlisted temperature: a = 18.506 Å, b = 4.686 Å and c = 7.341 Å (Salvador et al., Inorganic Chemistry, 2007; COD 4333316). The relaxed volume is 3.2% larger. In the measured cell, the relaxed fractional coordinates put every atom within 0.08 Å of its measured place.", "The measured Sommerfeld coefficient is 5 mJ/K² per mole of formula units, at a low temperature, from the heat capacity, on a single crystal (Joshi et al., arXiv:0906.2299, 2009).", "Measured: Sommerfeld coefficient 0.714 mJ/(K² mol of atoms) (at a low temperature, from the heat capacity, on a single crystal).", "Measured: volume 22.74 Å³/atom (293 K, diffraction)."], "structure": {"cell": {"a": 18.626, "b": 4.715, "c": 7.481}, "sites": [["La", "4c", 0.1415, 0.25, 0.0233], ["Au", "4c", 0.2162, 0.25, 0.5334], ["Au", "4c", 0.4634, 0.25, 0.7434], ["In", "4c", 0.0659, 0.25, 0.4815], ["In", "4c", 0.3106, 0.25, 0.2337], ["In", "4c", 0.316, 0.25, 0.8258], ["In", "4c", 0.4648, 0.25, 0.3564]], "relaxed_in": "r²SCAN", "before_relaxation": {"source": "a measured one from the Crystallography Open Database", "space_group": "Pnma", "cell": {"a": 18.506, "b": 4.686, "c": 7.341}, "sites": [["La", "4c", 0.1406, 0.25, 0.0174], ["Au", "4c", 0.218, 0.25, 0.5291], ["Au", "4c", 0.4624, 0.25, 0.7417], ["In", "4c", 0.0684, 0.25, 0.4894], ["In", "4c", 0.3108, 0.25, 0.2283], ["In", "4c", 0.3159, 0.25, 0.8215], ["In", "4c", 0.4651, 0.25, 0.3481]]}}, "notes_on_the_results": {"notes": ["The relaxed crystal is itself among the listed phases, one from the Materials Project, and the Materials Project or the COD lists a sample in its space group.", "No lower state came from starting with parallel or opposed spins."]}, "run_times": {"relaxation_and_ground_state": ["The learned potential PET-MAD, first guess at the structure, which DFT may not use (28 atoms): 18 s on 4 vCPUs (Intel Xeon).", "Our DFT code, r²SCAN single point, 12 runs: from 39 s (28 atoms, 64 k-points, light settings) to 3.5 min (56 atoms, 32 k-points, spin-polarised, light settings) on 4 vCPUs, summing to 19 min.", "Our DFT code, r²SCAN relaxation (28 atoms, 72 k-points, 6 steps): 4 s on one H100 GPU.", "Our DFT code, r²SCAN relaxation (28 atoms, 140 k-points, 4 steps): 35 s on 16 vCPUs (AMD EPYC).", "Our DFT code, r²SCAN single point with band energies (28 atoms, 80 k-points, bands at 102 k-points): 4 s on one H100 GPU.", "Our DFT code, r²SCAN single point with density of states (28 atoms, 30 k-points, 240-point k-mesh for the density of states): 55 s on 4 vCPUs (AMD EPYC 9R45).", "Our DFT code, r²SCAN+SOC single point with density of states (28 atoms, 30 k-points, 240-point k-mesh for the density of states): 3.2 min on 16 vCPUs (Intel Xeon).", "Together these used 2.4 vCPU-hours and 9 s of an H100."]}}